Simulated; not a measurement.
{"formula": "AgGaTe2", "space_group": "I-42d", "property": "sound speeds, the Debye temperature, and rough estimates of the thermal conductivity", "method": {"name": "Christoffel's equation for sound, starting from the crystal as relaxed in AM05", "program": "VASP 6.6.1", "run_in": "AM05", "by_quantity": ["Debye temperature, longitudinal speed of sound, transverse speed of sound: AM05, from the elastic constants"], "in_general": "The elastic constants, from strained cells in the ground state's own method, give the speeds and the Debye temperature. Cahill's model gives the conductivity of a glass, and Slack's formula a rough one for the crystal, with no scattering calculated and the anharmonicity guessed from Poisson's ratio. In our test on 51 measured crystals, with r²SCAN's elastic constants, Slack's was typically off by a factor of 2.6, either way. The ground state's own program gives the stresses. Our own scripts fit the elastic constants to them, and apply the published formulas."}, "structure": {"cell": {"a": 6.296, "c": 12.167}, "sites": [["Ag", "4a", 0, 0, 0], ["Ga", "4b", 0, 0, 0.5], ["Te", "8d", 0.264, 0.25, 0.125]], "relaxed_in": "AM05", "starting_structure": "a measured one from the Crystallography Open Database"}, "values": {"longitudinal_sound_speed_of_a_polycrystal_in_km/s": 3.46, "shear_sound_speed_of_a_polycrystal_in_km/s": 1.77, "Debye_mean_of_the_sound_speeds_in_km/s": 1.97, "highest_sound_speed_in_any_direction_in_km/s": 3.67, "lowest_sound_speed_in_any_direction_in_km/s": 1.39, "acoustic_impedance_of_a_polycrystal_in_MRayl": 20.6, "Debye_temperature_from_the_elastic_constants_in_K": 188, "least_lattice_thermal_conductivity_at_300_K_by_Cahill's_model_in_W/(m_K)": 0.39, "lattice_thermal_conductivity_at_300_K_by_Slack's_formula_in_W/(m_K)": 1.6}, "notes_on_the_results": {"notes": ["Sound, from the elastic constants by VASP's AM05: in a polycrystal 3.46 km/s lengthwise and 1.77 in shear, from a bulk modulus of 46.2 GPa, a shear modulus of 18.8 GPa and a density of 5.96 g/cm³. Its acoustic impedance is 20.6 MRayl.", "The three waves' speeds in km/s are 3.26, 2.09 and 2.05 along a; 3.16, 2.05 and 2.05 along c. Over all directions they range from 1.39 to 3.67.", "Debye temperature: 188 K, from a mean speed of 1.97 km/s, which is over the single crystal's directions and weights the slowest waves most.", "Cahill's model gives 0.39 W/(m K) at 300 K for the conductivity that its lattice would have as a glass, which is roughly the least that it could have.", "Slack's formula gives 1.6 W/(m K) at 300 K, for 8 atoms in the primitive cell and a Grüneisen parameter of 1.91, which is only guessed from Poisson's ratio, 0.32. No scattering of phonons was calculated."]}, "run_times": {"this_calculation": ["The learned potential PET-OMat, finite-difference Hessian to precondition DFT's relaxation, 4 runs (8 atoms): 10 s each on 4 vCPUs (Intel Xeon), summing to 40 s.", "VASP, AM05 relaxation in a fixed cell for the elastic constants, 4 runs (8 atoms, 11×11×11 k-mesh): from 10 min (3 steps) to 48 min (4 steps) on 16 vCPUs (AMD EPYC), summing to 2.0 h.", "Together these used 32 vCPU-hours."]}}